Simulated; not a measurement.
{"formula": "NaPb2MnCl8", "space_group": "P2/m", "property": "electric field gradients and quadrupole couplings", "method": {"name": "r²SCAN+U+rVV10 (U = 1.7 eV on Mn)", "program": "dft", "known_error": "In our tests on 74 crystals, none a known magnet or with a U, 83 quadrupole couplings lay typically 10% from the measured ones, but small ones can be far off, and in four salts with nearly degenerate d orbitals Fe's Mössbauer splittings were mostly 1.6 to 3 times too large."}, "notes": ["The gradients are for atoms at rest. Vzz is the tensor's principal value of largest size. A coupling is the size of eQVzz/h, for the isotope's tabulated quadrupole moment Q (Stone, IAEA, INDC(NDS)-0833, 2021). A site's number counts its element's sites in the structure's order.", "Spin–orbit coupling is left out, which can move the gradients at and beside Pb. In our tests it moved some heavy elements' by next to nothing, and Bi's in Bi₂Se₃ by over half.", "We haven't compared a gradient at Pb with measurement, so the known error doesn't cover it.", "The gradients are those of the magnetic state, whose order, uneven filling of the orbitals or slight distortion can give a site a gradient or an asymmetry that the structure's symmetry forbids. Where it makes a site's atoms differ, the largest is given. An NQR line leaves out the hyperfine field of that order, which would split it.", "The remaining notes are on the crystal's structure and ground state.", "r²SCAN+U+rVV10 can choose the wrong magnetic order, or give one to a crystal that really has none."], "caution": "Some of these results are doubtful; see the notes after them.", "values": {"sites": {"Na": {"Vzz_1e21_V_per_m2": 0.52, "asymmetry": 0.04, "isotope": "23Na", "quadrupole_coupling_size_MHz": 1.31, "highest_NQR_line_MHz": 0.655}, "Pb": {"Vzz_1e21_V_per_m2": -3.2, "asymmetry": 0.83}, "Mn": {"Vzz_1e21_V_per_m2": null}, "Cl1": {"Vzz_1e21_V_per_m2": -7.96, "asymmetry": 0.39, "Vzz_axis": "at 74° to its shortest bond (to Na)", "isotope": "35Cl", "quadrupole_coupling_size_MHz": 15.7, "highest_NQR_line_MHz": 8.06}, "Cl2": {"Vzz_1e21_V_per_m2": 11.6, "asymmetry": 0.87, "Vzz_axis": "towards a neighbouring Mn", "isotope": "35Cl", "quadrupole_coupling_size_MHz": 22.8, "highest_NQR_line_MHz": 12.8}, "Cl3": {"Vzz_1e21_V_per_m2": 14.1, "asymmetry": 0.43, "Vzz_axis": "at 19° to its shortest bond (to Mn)", "isotope": "35Cl", "quadrupole_coupling_size_MHz": 27.8, "highest_NQR_line_MHz": 14.3}}}, "structure": {"cell": {"a": 6.164, "b": 8.179, "c": 6.448, "beta": 91.19}, "sites": [["Na", "1a", 0, 0, 0], ["Pb", "2l", 0.5, 0.2552, 0.5], ["Mn", "1b", 0, 0.5, 0], ["Cl", "2m", 0.2576, 0, 0.66], ["Cl", "2n", 0.2254, 0.5, 0.6864], ["Cl", "4o", 0.2248, 0.2798, 0.1463]], "relaxed_in": "r²SCAN+U+rVV10 (U = 1.7 eV on Mn)", "starting_structure": "a calculated one from the Alexandria database"}, "ground_state": {"method": "r²SCAN+U+rVV10", "program": "dft", "energy_above_hull_meV_per_atom": 68, "magnetic_order": "ferromagnetic", "kind_of_order_is_decided_in_this_method": false}, "notes_on_the_results": {"notes": ["In 10²¹ V/m², Vzz comes out as −0.25 (asymmetry 0.90) at Mn. That isn't given as a value, since it changes much with the k-points.", "By Löwdin's projections, Cl1's p orbital along the axis of Vzz holds 1.94 electrons, and the two across it 1.78 each on average; Cl2's p orbital along the axis of Vzz holds 1.72 electrons, and the two across it 1.88 each on average; Cl3's p orbital along the axis of Vzz holds 1.69 electrons, and the two across it 1.93 each on average. These counts move charge from anions to cations, so they compare only between sites with like neighbours, and to about 0.03 electron. In our tests such counts followed large changes of a gradient, but not always those of about 10%.", "At Na and Pb, a coarser mesh of k-points may change the gradient by up to a quarter, or by 0.04 × 10²¹ V/m² where it is small.", "Where the asymmetry is near 1, Vzz's sign and axis say little.", "The remaining notes are on the crystal's structure and ground state.", "The magnetic order is undecided, since the lowest states are too close to rank with confidence.", "The electrons with a U may settle in several states, and this is the lowest that a search found in this cell.", "The ground state's Fermi level lies about 0.5 eV below a gap of about 3.1 eV, with 1 hole between them for every 12 atoms.", "The crystal comes out as a metal with its U, which suits insulators: a U favours moments, and an order of charges or orbitals that would open a gap can be missed."]}, "run_times": {"this_property": ["r²SCAN+U+rVV10 single point with electric field gradients, 2 runs (12 atoms, spin-polarised): 29 s (256 k-points) and 1.9 min (576 k-points) on 16 vCPUs.", "r²SCAN+U+rVV10 single point (12 atoms, 256 k-points, spin-polarised): 71 s on 16 vCPUs (Intel Xeon).", "Together these used 56 vCPU-minutes."]}}